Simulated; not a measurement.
{"formula": "Li4AgGe", "space_group": "Cmcm", "property": "plasma frequency and Fermi velocity", "method": {"name": "r²SCAN", "program": "The DFT code and BoltzTraP2 26.3.1", "known_error": "In our tests on 28 metals, its plasma frequencies missed the measured ones by 13% in the median and were mostly too high, most of all in the magnets Fe and FeSn, at 1.7 and 2.6 times the measured."}, "notes": ["BoltzTraP2 interpolated the bands from 204 irreducible k-points. The sums over the Fermi surface are at 300 K, without spin–orbit coupling. The plasma frequency is Drude's, unscreened. All electrons are taken to have one mean free path λ, which isn't calculated. Correlations that make electrons heavier are left out."], "values": {"plasma_frequency_eV": 4.28, "rms_fermi_velocity_1e5_m_per_s": 5.87, "resistivity_times_mean_free_path_1e-16_ohm_m2": 16.8, "lowest_plasma_frequency_eV": 3.22, "highest_plasma_frequency_eV": 5.08, "resistivity_times_mean_free_path_along_best_axis_1e-16_ohm_m2": 12.6, "resistivity_times_mean_free_path_along_worst_axis_1e-16_ohm_m2": 26.5}, "structure": {"cell": {"a": 5.301, "b": 15.18, "c": 4.455}, "sites": [["Li", "8g", 0.2316, 0.0418, 0.25], ["Li", "8g", 0.2451, 0.2079, 0.25], ["Ag", "4c", 0, 0.3816, 0.25], ["Ge", "4c", 0, 0.8697, 0.25]], "relaxed_in": "r²SCAN", "starting_structure": "a calculated one from the Alexandria database"}, "ground_state": {"method": "r²SCAN", "program": "dft", "energy_above_hull_meV_per_atom": 31, "magnetic_order": "none"}, "notes_on_the_results": {"notes": ["The plasma frequency is 5.08 eV along a, 4.32 along c and 3.22 along b, with a root mean square of 4.28. On their own k-mesh, these sums have 0.30 states per eV and atom at the Fermi level.", "The resistivity times λ is 12.6 × 10⁻¹⁶ Ω m² along a, 16.2 along c and 26.5 along b, with a harmonic mean of 16.8."]}, "run_times": {"this_property": ["r²SCAN single point with band energies, 3 runs (12 atoms, 280 k-points): from 7 s (bands at 80 k-points) to 15 s (bands at 320 k-points) on 16 vCPUs (Intel Xeon), summing to 31 s.", "BoltzTraP2, band interpolation and Boltzmann transport, 2 runs (12 atoms, 7 bands): 7 s (80 irreducible k-points) and 7 s (204 irreducible k-points) on 4 vCPUs (AMD EPYC).", "Together these used 9.2 vCPU-minutes."]}}